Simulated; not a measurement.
{"formula": "CaLaBi", "space_group": "I4/mmm", "property": "optical response and colour of a metal", "method": {"name": "r²SCAN+rVV10", "program": "dft", "known_error": "In our tests on 21 metals, its reflectance near 633 nm missed the measured one by 4 percentage points in the median, but by 19 to 28 in copper, TiN and AuAl₂, and in an earlier test by 38 in VN."}, "notes": ["The spectrum is that of independent particles, without local fields or spin–orbit coupling. The free electrons' damping isn't calculated, but taken as 0.1 eV. The transitions between bands are smeared by 0.1 eV, and their lifetimes, which would smooth peaks and dips, are left out.", "A reflectance is a flat surface's at normal incidence, and the colour is that of its mirror reflection in daylight. They and ε are means over polarisations. The film is free-standing and has that mean ε, and the sunlight is AM1.5G. The sphere is far smaller than the wavelength, and a value for a range is a mean over photon energy.", "These are the figures of the magnetic order that is given, and can change much with that order. The plasma energy and colour can be far off if the moments are false. r²SCAN+rVV10 misplaces the f levels of La, so the transitions from or to them are unreliable.", "The lowest plasmon is taken as the first energy at which ε₁ rises through zero with an ε₂ under 2, or under 5 if that zero is sharp. The strongest peak of energy loss can lie far higher. Over 8 eV ε₁ often grazes zero, so the plasmon can be many eV wide, and another zero could have counted. Its energy hasn't been tested against measurement.", "The remaining notes are on the crystal's structure and ground state.", "Another structure of this formula, one from OQMD in space group I4/mmm too but with its atoms arranged differently, lies 22 meV per atom below the crystal."], "caution": "The crystal's structure or ground state is in some doubt; see the notes after the results.", "values": {"unscreened_plasma_energy_of_free_electrons_eV": 3.47, "least_unscreened_plasma_energy_over_polarisations_eV": 0.8, "polarisation_of_plasmon_and_onset": "across c", "lowest_plasmon_eV": 11.56, "interband_onset_eV": null, "reflectance_percent": {"450 nm": 41, "550 nm": 37, "633 nm": 36, "650 nm": 36}, "permittivity_at_633_nm": {"ε1": 9.1, "ε2": 9.2}, "interband_ε2": {"0.5 eV": 16, "0.75 eV": 14, "1 eV": 8.6, "1.25 eV": 7.4, "1.5 eV": 6.3, "2 eV": 9.4, "3 eV": 15, "5 eV": 8.3}, "colour_CIELAB": {"L*": 67, "a*": 2, "b*": -4, "C*": 5}, "sunlight_absorbed_by_an_opaque_piece_percent": 56, "daylight_through_a_10_nm_film_percent": 37, "width_of_hyperbolic_range_eV": 0.65, "absorption_of_a_small_sphere_in_water_um2_per_um3": {"400 to 700 nm": 12, "700 to 1350 nm": 9.5}, "mean_interband_ε2_from_800_to_2500_nm": 9.6}, "structure": {"cell": {"a": 4.688, "c": 17.876}, "sites": [["Ca", "4e", 0, 0, 0.1772], ["La", "4c", 0, 0.5, 0], ["Bi", "4e", 0, 0, 0.3581]], "relaxed_in": "r²SCAN+rVV10", "starting_structure": "a calculated one, made by putting other elements into a structure from the Materials Project or the Crystallography Open Database and relaxing it with the learned potential PET-OMat"}, "ground_state": {"method": "r²SCAN+rVV10", "program": "dft", "energy_above_hull_meV_per_atom": 27, "magnetic_order": "ferromagnetic", "kind_of_order_is_decided_in_this_method": false}, "notes_on_the_results": {"notes": ["The free electrons' plasma energy is 3.47 eV (4.2 across c and 0.8 along c). The plasmon is given for light polarised across c, where the crystal conducts best. That polarisation's ε₁ first rises through zero at 1.48 eV, but with an ε₂ of 6.3 that is too damped to count as a plasmon. The lowest zero that is sharp, or has little loss, is the plasmon at 11.56 eV.", "Up to 8 eV, the mean ε₂ of the transitions between bands has a local peak of 16 at 3.1 eV. For light polarised across c, the ε₂ of the transitions between bands is already over 1 at 0.3 eV, the lowest energy that is looked at, so no onset is given. A clear window, in which it stays under 1 just above the plasmon, is looked for only where the plasmon lies under 5 eV.", "At 633 nm, by axis, ε is 4.1 + 7.9i across c and 19 + 12i along c. Depending on the polarisation, it reflects 32% across c and 44% along c, a contrast of 12 points.", "Between 0.5 and 5 eV, a small sphere of it in water absorbs with its most prominent peak at 1.41 eV, where its cross-section for each volume is 15 μm² per μm³ and ε is −2.0 + 6.7i for the polarisation that absorbs most. By 5 eV that cross-section has risen further, to 57. The sphere's plasmon needs ε₁ near −3.5 and a small ε₂.", "From 0.3 eV, the lowest energy that is looked at, to 0.95 eV the crystal is hyperbolic: ε₁ is negative for one polarisation and positive for another, and in both larger in size than ε₂. The loss matters least at 0.30 eV, where ε is −156 + 93i across c and 8.7 + 5.1i along c. Its upper end is set by the negative ε₁, and just beyond it ε is −14 + 14i across c.", "The remaining notes are on the crystal's structure and ground state.", "The magnetic order is undecided, since the lowest states are too close to rank with confidence. DFT often gives a metal weak moments that the real one lacks, so this one's may not be real."]}, "run_times": {"this_property": ["r²SCAN+rVV10 single point with independent-particle optics (6 atoms, 512 k-points, 124 bands, k·p interpolation between the k-points, spin-polarised): 48 s on 16 vCPUs (AMD EPYC)."]}}